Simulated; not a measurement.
{"material": "amorphous Zr₉₀Hf₁₀ oxide", "nominal_atomic_percent": {"Hf": 3.33, "O": 66.67, "Zr": 30.0}, "how_its_cells_were_made": "The learned potential PET-MAD-S 1.6 cooled 6 melts of about 100 atoms (starting temperature 3600 to 4200 K) at 78 to 280 K/ps, with its pressure corrected to DFT's, to 45% of their starting temperature, and then to 300 K in a few ps. VASP, in r²SCAN+rVV10 without spin, then relaxed each glass's atoms and volume at 0 K. Springs kept the hot anions from pairing. So fast a quench leaves more disorder than a real glass has, and the composition may really crystallise or unmix.", "cell": "Number 3 of 6. One cell's values scatter about the glass's.", "atoms_in_the_cell": {"Hf": 3, "O": 66, "Zr": 30}, "structure": {"method": "A learned potential's quench, last relaxed in r²SCAN+rVV10 by our DFT code.", "cubic_cell_side_angstrom": 10.612, "positions_angstrom": {"Hf": [[10.49, 7.45, 5.97], [9.9, 7.27, 2.69], [8.13, 3.98, 2.06]], "O": [[7.19, 2.2, 1.99], [9.55, 5.77, 6.9], [4.46, 7.65, 6.97], [7.86, 1.06, 5.57], [6.08, 0.73, 7.87], [2.87, 4.06, 4.15], [6.37, 4.83, 1.65], [7.48, 7.95, 0.5], [7.19, 0.07, 3.22], [1.44, 6.22, 5.21], [4.94, 4.85, 8.06], [3.83, 8.47, 4.16], [7.65, 6.02, 9.1], [0.89, 5.78, 2.72], [7.52, 3.54, 7.22], [7.28, 3.91, 4.01], [0.69, 7.15, 7.82], [8.31, 8.5, 2.85], [9.16, 0.21, 0.83], [6.74, 9.24, 5.67], [5.53, 8.79, 2.01], [9.93, 3.35, 8.14], [10.45, 7.98, 0.81], [10.01, 3.59, 2.72], [1.52, 3.06, 1.51], [8.89, 0.83, 8.25], [3.96, 3.73, 0.21], [6.06, 0.33, 0.3], [9.06, 5.82, 1.46], [3.33, 10.08, 7.92], [9.57, 3.61, 5.34], [1.41, 3.81, 6.38], [5.2, 3.38, 5.49], [8.93, 9.05, 9.04], [3.51, 9.66, 0.29], [1.95, 0.23, 2.92], [3.66, 1.35, 1.47], [4.25, 1.59, 9.54], [4.95, 2.96, 2.83], [1.61, 3.99, 9.67], [3.29, 7.58, 9.41], [3.61, 2.69, 7.37], [1.49, 8.95, 6.09], [6.23, 8.81, 8.66], [2.32, 8.29, 2.2], [4.2, 5.97, 5.05], [2.62, 5.63, 7.83], [1.23, 1.39, 8.86], [6.74, 6.42, 6.45], [9.22, 3.38, 0.34], [0.0, 8.57, 4.11], [0.41, 0.92, 6.35], [0.96, 0.77, 0.57], [9.33, 6.26, 4.44], [9.17, 9.02, 6.31], [1.88, 6.15, 0.34], [6.37, 6.56, 3.69], [4.12, 6.03, 2.38], [5.21, 6.35, 10.32], [9.9, 0.42, 3.73], [4.74, 0.64, 3.71], [2.79, 0.9, 5.28], [1.07, 9.25, 9.28], [6.6, 3.09, 9.7], [1.05, 2.24, 3.95], [10.08, 5.5, 9.69]], "Zr": [[3.1, 2.03, 3.47], [7.44, 9.89, 1.36], [5.98, 6.86, 1.5], [2.71, 6.79, 3.58], [7.61, 9.92, 7.55], [8.09, 5.09, 5.65], [8.48, 9.72, 4.46], [3.4, 5.37, 9.81], [9.05, 7.31, 10.02], [4.82, 10.22, 9.36], [8.39, 4.07, 9.19], [0.41, 4.71, 0.86], [5.47, 7.76, 5.17], [2.54, 8.1, 7.62], [2.38, 1.13, 7.22], [10.31, 0.06, 9.64], [0.64, 5.0, 7.96], [5.43, 2.39, 0.75], [5.66, 2.75, 7.86], [1.93, 8.24, 0.2], [1.06, 10.44, 4.71], [5.24, 4.76, 3.68], [3.82, 9.84, 2.34], [5.85, 6.71, 8.3], [0.05, 1.55, 2.19], [9.38, 2.06, 6.62], [2.38, 2.15, 10.46], [3.4, 4.45, 6.28], [0.66, 4.23, 4.36], [6.41, 1.76, 3.99]]}}, "density": {"method": "The volume that VASP's r²SCAN+rVV10 gave after the learned potential's quench.", "known_error": "It was 4% from the measured density (root mean square) in 45 oxide glasses and dense films.", "g_per_cm3": 6.01}, "thermal_conductivity": {"method": "Calculated by the harmonic theory of Allen and Feldman, in r²SCAN+rVV10 without spin, by our plane-wave PAW DFT code. That relaxed the cell's atoms again at its volume, to 0.003 eV/Å, and found its force constants by perturbation theory, at 500 eV and Γ. They were interpolated to 4×4×4 wavevectors, with the long-ranged forces of the Born charges. A mode's diffusivity sums its couplings to the others by the heat flux, and we gave that sum's delta function a Gaussian's standard deviation of 1.2 meV, which is four spacings of the lower half of the modes. The modes have Bose–Einstein statistics, and the structure is frozen at every temperature. Anharmonicity, the long free paths of sound waves, any electrons' heat and a film's interfaces are left out.", "known_error": "It usually reads low, and it failed its check on films. For about 55 bulk oxide glasses at room temperature, it gave a median 0.8 of the measured value, and 0.65 to 1.1 for eight in ten. About a quarter of those were measured as diffusivities, which we multiplied by our own heat capacities. For 19 oxide and nitride films the median was 0.8 too, but that range was 0.5 to 1.6, and it predicted the changes between one laboratory's films no better than assuming none. In–Zn and In–Ga–Zn oxides read 0.45 to 0.75, and no oxide of Hf or Zr could be checked. Other temperatures are nearly unchecked, and the cold values can be much lower still, as Si₃N₄'s was at 100 K.", "at_300_k_w_per_m_k": 1.09, "along_x_y_and_z_at_300_k_w_per_m_k": [1.13, 1.04, 1.11], "by_temperature_w_per_m_k": {"100 K": 0.506, "150 K": 0.737, "200 K": 0.902, "250 K": 1.02, "300 K": 1.09, "400 K": 1.19, "500 K": 1.24, "600 K": 1.27}}, "dielectric_response": {"method": "Perturbation theory in r²SCAN+rVV10 by our DFT code, on a shifted 2×2×2 mesh, with the ions' part from the harmonic modes at Γ. One soft mode can dominate that part in a cell.", "known_error": "These weren't themselves checked against measurements. In 356 oxide cells both constants were a median 2% above those of a method in VASP, whose static constant erred by about 25% against measured oxides. That one was 1.6 to 1.8 times too high for five of nine films with much La or Zr, and only 0.4 to 0.6 of the four highest measured constants, those of Nb₂O₅, SrTa₂O₆, LaLuO₃ and a bismuth borate.", "electronic_dielectric_constant": 4.86, "static_dielectric_constant": 26.1, "mean_born_charges_e": {"Hf": 5.15, "O": -2.63, "Zr": 5.27}}, "notes_on_the_results": {"remarks": ["2 of the 6 melts showed Bragg peaks at first, and ended amorphous only when cooled again, faster."]}, "run_times": ["r²SCAN+rVV10 relaxation, perturbation theory with a field and Allen–Feldman sums in our DFT code (99 atoms): 588 s on 16 vCPUs (AMD EPYC)."]}